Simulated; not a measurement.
{"material": "SrVO₃ on 3C-SiC(110)", "family": "contacts to silicon carbide", "design": {"semiconductor": "3C-SiC", "face": "(110)", "contact": "SrVO3"}, "name": "SrVO₃ on 3C-SiC(110)", "semiconductor": "3C-SiC", "semiconductor_face": "(110)", "contact": "SrVO3", "contact_structure": "relaxed from COD 1512117", "contact_space_group": "Pm-3m", "spin": "none, so any magnetic order is left out", "terminating_element": null, "segregated_element": null, "method": "Periodic cells of alternating semiconductor and contact, each with two interfaces and its own orientation of the contact, which takes the strain. The learned potential PET-MAD chose each cell's endings and arrangement. Our DFT code then relaxed all but the semiconductor's middle in r²SCAN (PAW, 480 eV). A barrier joins r²SCAN's Fermi level to the bulk's HSE06 band edges through the electrostatic potential in that middle, with spin–orbit coupling in the valence edge. It and the interface energy are means of the cell's two interfaces. The interface energy is against the bulk semiconductor and the strained contact, whose strain energy is the learned potential's, at the chemical potentials given, which are in the middle of any range that is left free, and against the pure element for any added atoms. That with no reservoir has each cell at the potentials that favour it least, of those that the two crystals allow. A relaxation has settled once its forces are under 0.12 eV/Å and the next step promises under 0.03 eV, or once they are under 0.35 eV/Å and two steps have gained under 0.03 eV.", "check_against_measurements": {"summary": "This method failed its comparison with measurements on such contacts. Against 8 published barriers of cleanly laid or reacted contacts on bare 6H-SiC, it was 0.39 eV off (root mean square), and 0.18 eV too high on average. Seven more, on oxygen-covered 3C-SiC, were 0.71 eV too low. Over all 15, the difference between two contacts was 0.51 eV off, which is worse than the 0.41 eV of predicting none, and had the right sign in only 12 of 23 pairs that differ by 0.2 eV or more. Most compounds, and interface energies, are unchecked. The calculated gaps are 0.11 to 0.14 eV under the measured ones in Hara's thesis (Kyoto University). So these values are this method's, and aren't known to be a real contact's.", "properties": {}}, "notes": ["every interface is clean and at 0 K; the search lets the outer 3 to 4 Å of each crystal mix, which for a reactive metal can take up most or all of the contact, as that may be only 11 Å thick", "the search is short and can miss the lowest arrangement, and the barriers have no image lowering or band bending", "the k-mesh is shifted to leave out the zone's centre, so states at a band's very edge aren't sampled; a negative barrier means that the Fermi level lies in the band, and its size is rough", "VASP supplied the band edges' small steps from the k-mesh to the true extrema, and the spin–orbit shift"], "caution": "Some of these results are doubtful; see the notes after them.", "electron_barrier_eV": 0.48, "hole_barrier_eV": 1.74, "hse06_band_gap_eV": 2.22, "interface_energy_J_per_m2": -0.51, "interface_energy_with_no_reservoir_J_per_m2": 3.8, "values_are": "means over the cells", "cells_without_a_result": 0, "barrier_standard_error_eV": 0.48, "barrier_standard_error_is": "from the difference between a cell's two interfaces", "chemical_potentials_against_the_elements_eV": {"Si": -0.36, "C": -0.36, "Sr": -5.05, "V": -5.05, "O": -1.68}, "cells": [{"contact_face": "(110)", "contact_strains_percent": [-1.5, -1.5], "area_angstrom2": 40.2, "formula": "C39O36Si43Sr10V10", "electron_barrier_eV": 0.48, "hole_barrier_eV": 1.74, "interface_energy_J_per_m2": -0.51, "rough_electron_barriers_at_the_semiconductors_upper_and_lower_faces_from_the_field_in_its_middle_eV": [0.0, 0.95], "k_mesh": [6, 4, 1], "largest_force_eV_per_angstrom": 0.057, "relaxation_settled": true, "thickest_mixed_layer_angstrom": 1.3, "contact_atoms": 56, "contact_atoms_over_3.6_angstrom_from_the_semiconductors": 36, "structure_from_the_learned_potential": {"lattice_angstrom": [[3.079, 4.354, 0.0], [-6.157, 4.354, 0.0], [1.475, 2.59, 37.682]], "species": ["O", "O", "O", "O", "V", "Sr", "O", "V", "Sr", "O", "O", "O", "O", "O", "Si", "Si", "Si", "C", "C", "Si", "O", "C", "Si", "C", "Si", "C", "Si", "Si", "C", "Si", "C", "C", "Si", "Si", "C", "Si", "C", "Si", "C", "Si", "C", "Si", "C", "Si", "C", "Si", "C", "Si", "C", "Si", "C", "Si", "C", "Si", "C", "Si", "C", "Si", "C", "Si", "C", "Si", "C", "Si", "C", "Si", "C", "Si", "C", "Si", "C", "Si", "C", "Si", "C", "Si", "C", "Si", "C", "Si", "C", "Si", "C", "C", "C", "Si", "Si", "Si", "C", "Si", "Si", "C", "C", "Si", "O", "C", "Si", "Si", "O", "O", "O", "O", "O", "Sr", "Sr", "V", "O", "V", "O", "O", "O", "O", "V", "V", "O", "O", "Sr", "Sr", "O", "O", "O", "O", "V", "V", "O", "O", "Sr", "Sr", "O", "O", "O", "O", "V", "V", "O", "O", "Sr", "Sr"], "cartesian_positions_angstrom": [[-1.678, 1.727, -15.219], [-3.272, 6.455, -14.727], [0.079, 3.714, -14.537], [-4.798, 4.248, -14.583], [0.604, 5.263, -13.929], [-2.35, 4.04, -13.743], [-0.836, 6.246, -13.67], [-2.326, 7.265, -13.371], [0.98, 1.853, -12.916], [-1.453, 1.791, -12.627], [-2.84, 5.72, -12.123], [-2.947, 8.271, -11.804], [-2.965, 3.419, -11.242], [-0.403, 3.534, -11.204], [-1.673, 2.425, -11.164], [-3.091, 5.002, -10.668], [-6.085, 4.438, -10.178], [-4.662, 5.544, -10.053], [1.477, 5.449, -9.954], [-0.066, 4.42, -9.843], [-1.525, 5.42, -9.81], [-3.073, 7.628, -8.616], [1.541, 2.179, -8.536], [-0.025, 3.275, -8.424], [-1.507, 6.623, -8.402], [-3.068, 3.209, -8.404], [-1.589, 2.197, -8.36], [-3.089, 4.335, -6.969], [-4.617, 5.459, -6.964], [-6.141, 4.356, -6.972], [-1.557, 5.443, -6.934], [1.554, 5.41, -6.894], [-0.009, 4.366, -6.882], [-1.537, 6.535, -5.386], [-3.081, 3.272, -5.381], [-4.615, 6.525, -5.403], [-3.074, 7.62, -5.419], [-1.544, 2.179, -5.37], [-0.002, 3.26, -5.378], [-3.079, 4.354, -3.848], [-1.539, 5.442, -3.848], [-6.157, 4.354, -3.848], [-4.618, 5.442, -3.848], [0.0, 4.354, -3.848], [-1.539, 1.088, -3.848], [-1.539, 6.531, -2.309], [-3.079, 3.265, -2.309], [-4.618, 6.531, -2.309], [-3.079, 7.619, -2.309], [-1.539, 2.177, -2.309], [0.0, 3.265, -2.309], [-3.079, 4.354, -0.77], [-1.539, 5.442, -0.77], [-6.157, 4.354, -0.77], [-4.618, 5.442, -0.77], [0.0, 4.354, -0.77], [-1.539, 1.088, -0.77], [-1.539, 6.531, 0.77], [-3.079, 3.265, 0.77], [-4.618, 6.531, 0.77], [-3.079, 7.619, 0.77], [-1.539, 2.177, 0.77], [0.0, 3.265, 0.77], [-3.079, 4.354, 2.309], [-1.539, 5.442, 2.309], [-6.157, 4.354, 2.309], [-4.618, 5.442, 2.309], [0.0, 4.354, 2.309], [-1.539, 1.088, 2.309], [-1.539, 6.531, 3.848], [-3.079, 3.265, 3.848], [-4.618, 6.531, 3.848], [-3.079, 7.619, 3.848], [-1.539, 2.177, 3.848], [0.0, 3.265, 3.848], [-3.079, 4.355, 5.353], [-1.54, 5.424, 5.36], [-6.157, 4.365, 5.386], [-4.614, 5.458, 5.443], [0.003, 4.338, 5.394], [-1.538, 1.082, 5.417], [-1.563, 6.538, 6.846], [-3.064, 3.208, 6.844], [-3.088, 7.652, 6.915], [-0.007, 3.279, 6.968], [-1.516, 2.138, 6.983], [1.542, 2.204, 7.037], [-3.083, 4.326, 8.276], [-1.602, 5.479, 8.395], [-0.059, 4.401, 8.491], [-6.092, 4.307, 8.526], [-4.567, 5.43, 8.589], [1.521, 5.414, 8.694], [-1.891, 6.862, 9.643], [-0.352, 3.355, 9.71], [-3.284, 3.373, 9.904], [-1.654, 2.444, 10.112], [-3.949, 5.065, 10.424], [-2.797, 6.195, 10.926], [-4.887, 4.809, 11.718], [-1.49, 2.206, 11.718], [-0.168, 4.616, 11.957], [-2.519, 4.523, 13.139], [2.185, 4.653, 13.12], [-0.782, 6.739, 13.048], [-0.789, 3.566, 13.061], [0.784, 2.49, 13.252], [-3.976, 5.622, 13.351], [-3.063, 6.755, 14.433], [-1.661, 2.345, 14.486], [-4.741, 4.614, 14.562], [-0.196, 4.59, 14.568], [-2.421, 7.839, 15.926], [0.643, 5.658, 15.881], [2.173, 4.534, 15.86], [-0.859, 6.789, 15.932], [0.602, 2.428, 15.915], [-2.382, 4.542, 15.911], [-3.206, 6.732, 17.263], [-0.124, 4.555, 17.244], [-4.777, 4.588, 17.296], [-1.629, 2.358, 17.283], [-3.971, 5.654, 18.622], [-0.878, 3.498, 18.632], [0.67, 2.41, 18.684], [-2.446, 4.552, 18.612], [2.207, 4.562, 18.614], [-0.905, 6.771, 18.618], [-4.729, 4.537, 20.066], [-1.618, 2.468, 20.108], [-3.158, 6.7, 20.096], [-0.118, 4.68, 19.903], [-2.475, 7.866, 21.486], [0.663, 5.595, 21.28], [2.166, 4.533, 21.3], [-0.851, 6.771, 21.534], [0.723, 2.306, 21.279], [-2.488, 4.61, 21.229]]}, "structure_relaxed_in_r2scan": {"lattice_angstrom": [[3.079, 4.354, 0.0], [-6.157, 4.354, 0.0], [1.497, 2.652, 37.669]], "species": ["O", "O", "O", "O", "V", "Sr", "O", "V", "Sr", "O", "O", "O", "O", "O", "Si", "Si", "Si", "C", "C", "Si", "O", "C", "Si", "C", "Si", "C", "Si", "Si", "C", "Si", "C", "C", "Si", "Si", "C", "Si", "C", "Si", "C", "Si", "C", "Si", "C", "Si", "C", "Si", "C", "Si", "C", "Si", "C", "Si", "C", "Si", "C", "Si", "C", "Si", "C", "Si", "C", "Si", "C", "Si", "C", "Si", "C", "Si", "C", "Si", "C", "Si", "C", "Si", "C", "Si", "C", "Si", "C", "Si", "C", "Si", "C", "C", "C", "Si", "Si", "Si", "C", "Si", "Si", "C", "C", "Si", "O", "C", "Si", "Si", "O", "O", "O", "O", "O", "Sr", "Sr", "V", "O", "V", "O", "O", "O", "O", "V", "V", "O", "O", "Sr", "Sr", "O", "O", "O", "O", "V", "V", "O", "O", "Sr", "Sr", "O", "O", "O", "O", "V", "V", "O", "O", "Sr", "Sr"], "cartesian_positions_angstrom": [[-1.687, 1.642, -15.209], [-3.264, 6.394, -14.736], [0.032, 3.705, -14.586], [-4.824, 4.215, -14.576], [0.601, 5.22, -13.898], [-2.368, 4.017, -13.727], [-0.847, 6.209, -13.678], [-2.33, 7.229, -13.348], [0.963, 1.84, -12.927], [-1.474, 1.802, -12.628], [-2.864, 5.719, -12.122], [-2.912, 8.282, -11.815], [-2.962, 3.423, -11.243], [-0.401, 3.548, -11.224], [-1.67, 2.431, -11.161], [-3.095, 4.999, -10.656], [-6.08, 4.445, -10.174], [-4.667, 5.567, -10.055], [1.483, 5.455, -9.951], [-0.051, 4.422, -9.855], [-1.518, 5.434, -9.819], [-3.066, 7.632, -8.611], [1.544, 2.192, -8.534], [-0.023, 3.287, -8.429], [-1.51, 6.619, -8.409], [-3.071, 3.225, -8.416], [-1.585, 2.205, -8.361], [-3.09, 4.342, -6.965], [-4.616, 5.468, -6.957], [-6.135, 4.361, -6.974], [-1.557, 5.449, -6.935], [1.557, 5.418, -6.894], [-0.008, 4.371, -6.889], [-1.538, 6.536, -5.388], [-3.08, 3.274, -5.377], [-4.614, 6.529, -5.405], [-3.072, 7.622, -5.413], [-1.543, 2.181, -5.374], [-0.002, 3.265, -5.376], [-3.079, 4.354, -3.848], [-1.539, 5.442, -3.848], [-6.157, 4.354, -3.848], [-4.618, 5.442, -3.848], [0.0, 4.354, -3.848], [-1.539, 1.088, -3.848], [-1.539, 6.531, -2.309], [-3.079, 3.265, -2.309], [-4.618, 6.531, -2.309], [-3.079, 7.619, -2.309], [-1.539, 2.177, -2.309], [0.0, 3.265, -2.309], [-3.079, 4.354, -0.77], [-1.539, 5.442, -0.77], [-6.157, 4.354, -0.77], [-4.618, 5.442, -0.77], [0.0, 4.354, -0.77], [-1.539, 1.088, -0.77], [-1.539, 6.531, 0.77], [-3.079, 3.265, 0.77], [-4.618, 6.531, 0.77], [-3.079, 7.619, 0.77], [-1.539, 2.177, 0.77], [0.0, 3.265, 0.77], [-3.079, 4.354, 2.309], [-1.539, 5.442, 2.309], [-6.157, 4.354, 2.309], [-4.618, 5.442, 2.309], [0.0, 4.354, 2.309], [-1.539, 1.088, 2.309], [-1.539, 6.531, 3.848], [-3.079, 3.265, 3.848], [-4.618, 6.531, 3.848], [-3.079, 7.619, 3.848], [-1.539, 2.177, 3.848], [0.0, 3.265, 3.848], [-3.08, 4.355, 5.355], [-1.542, 5.429, 5.359], [-6.158, 4.365, 5.386], [-4.615, 5.458, 5.44], [0.003, 4.34, 5.395], [-1.538, 1.085, 5.416], [-1.563, 6.539, 6.848], [-3.066, 3.216, 6.846], [-3.086, 7.657, 6.912], [-0.007, 3.285, 6.968], [-1.519, 2.145, 6.986], [1.543, 2.212, 7.032], [-3.084, 4.332, 8.283], [-1.597, 5.485, 8.393], [-0.061, 4.405, 8.496], [-6.098, 4.324, 8.523], [-4.565, 5.436, 8.58], [1.514, 5.422, 8.69], [-1.879, 6.862, 9.641], [-0.362, 3.362, 9.709], [-3.286, 3.369, 9.901], [-1.658, 2.441, 10.114], [-3.944, 5.065, 10.437], [-2.788, 6.204, 10.919], [-4.885, 4.799, 11.721], [-1.489, 2.195, 11.713], [-0.171, 4.611, 11.97], [-2.516, 4.524, 13.136], [2.177, 4.638, 13.099], [-0.785, 6.721, 13.056], [-0.796, 3.561, 13.082], [0.793, 2.486, 13.247], [-3.992, 5.598, 13.372], [-3.095, 6.707, 14.499], [-1.666, 2.329, 14.478], [-4.76, 4.585, 14.552], [-0.2, 4.572, 14.574], [-2.437, 7.804, 15.939], [0.641, 5.641, 15.887], [2.178, 4.524, 15.869], [-0.862, 6.782, 15.939], [0.607, 2.407, 15.918], [-2.392, 4.526, 15.921], [-3.204, 6.725, 17.286], [-0.122, 4.547, 17.246], [-4.772, 4.58, 17.302], [-1.63, 2.352, 17.28], [-3.965, 5.648, 18.64], [-0.872, 3.497, 18.619], [0.664, 2.397, 18.692], [-2.441, 4.546, 18.619], [2.215, 4.554, 18.616], [-0.902, 6.768, 18.629], [-4.725, 4.525, 20.07], [-1.634, 2.46, 20.105], [-3.168, 6.692, 20.097], [-0.11, 4.667, 19.902], [-2.481, 7.856, 21.504], [0.668, 5.595, 21.272], [2.172, 4.538, 21.288], [-0.864, 6.744, 21.532], [0.712, 2.294, 21.268], [-2.488, 4.596, 21.242]]}}], "notes_on_the_results": {"notes": ["at electron barriers under 0.02 eV the Fermi level is inside r²SCAN's own conduction band, whose electrons may hold the barrier up", "a negative interface energy may mean that the two crystals gain by reacting, or may come from where a free chemical potential was put in its range. The barrier is that of the arrangements found, and another search could give a different one", "the search could add or remove atoms at the chemical potentials given, as if from a reservoir, and the interface energy includes what that gained; had the two crystals been their only source, with pure elements left over, the same cells would give 3.80 J/m², or less if those elements reacted in turn"]}, "run_times": ["structure search with the learned potential PET-MAD (138 atoms): 673 s on 16 vCPUs (AMD EPYC).", "r²SCAN relaxation in our DFT code (138 atoms): 235 s on 16 vCPUs (Intel Xeon).", "r²SCAN single point in our DFT code (138 atoms): 979 s on 16 vCPUs (Intel Xeon)."]}